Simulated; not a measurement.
{"formula": "C4H11GaN2S2", "space_group": "P2_1/c", "property": "spin–orbit splittings at the band edges", "method": {"name": "r²SCAN with spin–orbit coupling", "program": "dft", "known_error": "In our tests on 11 semiconductors with no atom heavier than tellurium, r²SCAN's split-off energies were typically 5% under the measured ones (in Carrier and Wei, arXiv:cond-mat/0403409), while its gaps are usually too narrow, and its spin splittings have had only one test against measurement (Sakano et al., arXiv:1205.3005)."}, "notes": ["The bands, and so the gap, were made self-consistent with spin–orbit coupling, with no atom moved.", "The crystal has an inversion, which with time reversal keeps every level twofold, so no band's spins are split.", "Coordinates of k are in the reciprocal axes of the conventional cell.", "The remaining notes are on the crystal's structure and ground state.", "The gap in r²SCAN+rVV10 is typically 20 to 30% too narrow, by our tests."], "values": {"r²SCAN_gap_without_the_coupling_eV": 4.08, "r²SCAN_gap_with_the_coupling_eV": 4.08, "valence_top_at": "near k = (0, 0, 0.29)", "conduction_bottom_at": "near k = (0.33, 0, 0.08)", "valence_spin_splitting_meV": 0, "valence_spin_splitting_coefficient_α_eV_Å": 0, "conduction_spin_splitting_meV": 0, "conduction_spin_splitting_coefficient_α_eV_Å": 0}, "structure": {"cell": {"a": 6.015, "b": 15.563, "c": 8.581, "beta": 104.85}, "sites": [["N", "4e", 0.2039, 0.1469, 0.394], ["N", "4e", 0.2161, 0.2051, 0.712], ["H", "4e", 0.0695, 0.6021, 0.0122], ["H", "4e", 0.0761, 0.2082, 0.0262], ["H", "4e", 0.1276, 0.7406, 0.8883], ["H", "4e", 0.1463, 0.6813, 0.1628], ["H", "4e", 0.1737, 0.0994, 0.3084], ["H", "4e", 0.1591, 0.1538, 0.7686], ["H", "4e", 0.2449, 0.2415, 0.2937], ["H", "4e", 0.3256, 0.0538, 0.5782], ["H", "4e", 0.4477, 0.6571, 0.7261], ["H", "4e", 0.4625, 0.6013, 0.0042], ["H", "4e", 0.495, 0.2403, 0.6249], ["Ga", "4e", 0.2511, 0.5029, 0.4977], ["C", "4e", -0.0105, 0.1615, 0.4418], ["C", "4e", 0.027, 0.2305, 0.57], ["C", "4e", 0.3805, 0.1145, 0.5331], ["C", "4e", 0.4307, 0.1811, 0.6658], ["S", "4e", 0.0693, 0.543, 0.6915], ["S", "4e", 0.4766, 0.6009, 0.4154]], "relaxed_in": "r²SCAN+rVV10", "starting_structure": "a measured one from the Crystallography Open Database"}, "ground_state": {"method": "r²SCAN+rVV10", "program": "dft", "energy_above_hull_meV_per_atom": 96, "magnetic_order": "none"}, "notes_on_the_results": {"notes": ["Without the coupling, neither edge is a threefold level that lies clear of the other bands, so no split-off energy is given."]}, "run_times": {"this_property": ["r²SCAN single point, 2 runs (80 atoms): 9 s (12 k-points) and 23 s (48 k-points) on 16 vCPUs (AMD EPYC).", "r²SCAN single point with band energies, 3 runs (80 atoms, 12 k-points): from 19 s (bands at 25 k-points) to 30 s (bands at 56 k-points) on 16 vCPUs (AMD EPYC), summing to 79 s.", "r²SCAN+SOC single point with band energies (80 atoms, 12 k-points, with a search for the band edges over many further k-points): 28 s on 16 vCPUs (AMD EPYC).", "Together these used 37 vCPU-minutes."]}}